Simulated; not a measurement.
{"material": "amorphous SiO₂/largely crystalline HfO₂ with an oxide layer of 75% Zr and 25% Na", "family": "dipole layers between amorphous silica and largely crystalline hafnia", "design": {"dopant": "Zr", "codopant": "Na", "share": 25}, "added_cations_1e14_per_cm2": {"Na": 1.81, "Zr": 5.44}, "method": "Learned potentials made this structure. NEP89 quenched the two films, and PET-MAD relaxed them, and then, with every mass set to 25 u, melted the middle of the stack at 5000 K, held it at 3200 K for 4.5 ps, cooled it to 1400 K in 9 ps and then to 100 K, and relaxed it. r²SCAN at 500 eV (PAW, Γ point, dipole correction) then relaxed it for up to 12 steps, towards 0.12 eV/Å. Atoms tagged 0 stayed where the potentials put them, and those tagged 2 moved as one body. The undoped stacks' and crystalline oxides' values were calculated beforehand in the DFT code, with the same PAW files. A threshold shift is the vacuum step of a blank, which is the same stack with a layer of HfO₂, less this stack's.", "check_against_measurements": "This method missed its check: for six elements, differences between mean shifts were 0.32 V off, where 0.25 was allowed and predicting no change gives 0.44. That supports a large change's direction, and not its size. The other quantities are unchecked. No measured shift was compared for Na. No measured shift was compared for Zr.", "limits": "There is no silicon channel, gate metal or fixed charge, and the layer was put at the interface by hand. The potentials have no explicit long-range electrostatics. PET-MAD's energies favour large dipoles more than r²SCAN's do, so it probably exaggerates differences between layers. The slab's free faces can set its gap. The melt's height is fixed by an assumed volume for each oxide, which the added thickness mostly repeats.", "note": "This is one small glass. Its step scatters from glass to glass by 0.6 to 1.2 V, depending on the layer, so only the mean of many is a prediction. A state's shares are as the DFT code divides it among the atoms, and another division would give other shares.", "zero_of_the_shifts": "The blank only adds HfO₂ to HfO₂, which should shift nothing, yet its vacuum step lies 0.26 ± 0.05 V from that of the stack with no layer, for an unknown cause. So the zero of these shifts is unsure by about that much, and those from the blank were mostly more negative than the measured ones.", "threshold_shift_of_all_cells_V": {"mean": -0.462, "standard_error": 0.076, "cells": 128, "mean_from_the_stack_with_no_layer": -0.198}, "r2SCAN": {"vacuum_step_hafnia_less_silica_eV": -1.842, "slab_gap_eV": 3.812, "highest_filled_state_shares": {"Si": 0.01, "O": 0.91, "Hf": 0.0, "Zr": 0.07, "Na": 0.0}, "lowest_empty_state_shares": {"Si": 0.0, "O": 0.4, "Hf": 0.59, "Zr": 0.01, "Na": 0.0}, "threshold_shift_V": 0.594, "largest_force_left_eV_per_angstrom": 0.08, "dopants": {"Na": {"effective_coordination_number": 4.51, "oxygen_bond_angstrom": 2.456, "share_of_its_oxygens_on_Si": 0.3, "share_of_its_oxygens_on_Hf": 1.0}, "Zr": {"effective_coordination_number": 4.46, "oxygen_bond_angstrom": 2.038, "share_of_its_oxygens_on_Si": 0.48, "share_of_its_oxygens_on_Hf": 0.56}}, "Si_O_Si_bridges": 39, "oxygens_on_one_Si": 18, "O_O_bonds": 0}, "structure_from_the_learned_potentials": {"cell_angstrom": [10.5, 10.5, 29.0], "elements": "Si O O O O O O Si O Si O O Si O Si Si O O O O O O O Si O Si Si Si O Si O O Si O Si O O O Si Si O O O O O O Si Si O O O O O O Si Si O O O O O Si Si O O O O Si O Si O Si Hf O O Hf O O Hf Hf Hf O O Hf O O Hf O O O O O O Hf Hf O O Hf O O O O O O O O Hf O O Hf O O Hf Hf O O Hf O O O O O O Hf O Hf O O O Hf O O O Hf Hf Hf Hf O O O O O Hf Hf O O O O Zr Zr O Zr Na O Na O O Zr O Zr O Zr O O O", "tags": "111010101010111010011001010101100011111010010110000111001101001101000001211112221112221121212212111211121112221221221211222121111212212121212222111111111111111111111", "positions_angstrom": [[8.033, 0.804, 12.519], [4.166, 9.21, 9.872], [8.287, 8.1, 12.062], [4.388, 4.452, 6.166], [2.545, 5.92, 15.839], [7.135, 4.186, 6.099], [1.806, 5.854, 13.381], [8.097, 5.47, 6.475], [6.959, 1.953, 12.157], [2.338, 1.19, 5.911], [6.242, 1.26, 9.888], [5.652, 2.505, 7.544], [5.384, 8.156, 9.688], [7.509, 5.832, 10.457], [1.868, 1.508, 11.37], [0.326, 8.301, 8.536], [6.877, 8.801, 9.976], [5.387, 7.601, 8.144], [7.51, 8.94, 7.078], [5.431, 3.594, 11.01], [10.307, 5.468, 15.159], [2.685, 3.723, 7.879], [7.8, 0.941, 7.668], [1.244, 6.229, 14.834], [9.202, 10.196, 5.522], [6.645, 2.568, 10.73], [0.176, 9.542, 5.854], [8.547, 8.932, 13.562], [9.549, 5.746, 5.774], [3.87, 3.249, 10.781], [2.63, 7.963, 11.67], [5.148, 8.707, 5.882], [6.307, 1.23, 8.316], [0.181, 9.492, 7.468], [2.679, 9.052, 10.507], [3.77, 3.818, 16.696], [9.54, 8.447, 9.599], [5.13, 7.019, 10.822], [7.413, 4.867, 9.192], [5.132, 10.328, 6.139], [9.048, 1.669, 13.368], [1.743, 5.409, 5.939], [5.978, 4.854, 8.38], [1.048, 7.813, 15.147], [0.517, 6.892, 7.746], [3.695, 2.281, 9.475], [2.698, 4.928, 17.102], [0.481, 6.482, 6.172], [0.49, 7.967, 5.386], [2.345, 2.781, 5.453], [3.814, 0.568, 5.593], [4.849, 0.202, 15.95], [1.686, 8.524, 9.339], [2.126, 10.476, 11.011], [2.765, 4.144, 6.308], [6.256, 7.944, 6.814], [7.728, 3.377, 9.834], [9.976, 9.632, 13.621], [8.501, 5.274, 8.05], [3.087, 4.641, 10.877], [6.557, 0.323, 5.476], [7.849, 10.387, 6.407], [6.067, 1.182, 16.265], [8.172, 7.871, 14.685], [1.267, 0.123, 5.281], [1.296, 2.224, 9.957], [5.297, 0.058, 7.764], [2.272, 2.344, 8.624], [1.971, 1.234, 7.494], [5.749, 4.013, 6.99], [7.004, 6.656, 6.195], [8.362, 8.986, 10.595], [10.047, 2.148, 23.283], [10.384, 2.674, 15.39], [3.427, 8.506, 17.155], [8.357, 5.817, 19.215], [6.055, 5.475, 18.171], [3.649, 3.897, 23.71], [2.206, 7.395, 22.188], [4.797, 5.645, 23.276], [8.178, 6.006, 15.339], [4.849, 10.228, 19.108], [10.027, 6.997, 19.61], [10.045, 5.647, 23.292], [6.047, 5.646, 21.691], [6.089, 0.395, 23.658], [6.542, 2.341, 19.479], [9.873, 4.443, 19.477], [8.897, 7.398, 23.719], [5.753, 2.313, 15.04], [8.9, 0.404, 23.718], [7.204, 0.505, 20.055], [8.898, 3.896, 23.714], [4.796, 9.142, 23.282], [6.541, 9.135, 19.363], [0.796, 9.14, 21.707], [7.533, 0.584, 16.538], [4.995, 5.367, 19.812], [8.831, 5.831, 17.336], [0.84, 3.899, 23.656], [1.225, 9.171, 18.213], [2.058, 7.477, 20.113], [7.302, 4.136, 20.096], [3.324, 9.144, 21.894], [4.807, 7.586, 19.347], [2.268, 0.155, 20.11], [5.079, 7.252, 17.236], [8.576, 2.148, 21.894], [0.84, 0.397, 23.657], [7.462, 7.397, 22.185], [3.248, 5.666, 18.485], [3.648, 7.395, 23.709], [10.047, 9.146, 23.294], [1.143, 5.646, 19.538], [8.575, 9.149, 21.907], [3.321, 5.646, 21.893], [3.217, 9.098, 19.226], [0.803, 2.146, 21.701], [4.782, 3.457, 19.728], [5.875, 2.267, 17.55], [0.795, 5.65, 21.705], [3.327, 2.144, 21.9], [6.09, 3.902, 23.657], [10.466, 2.49, 19.781], [3.649, 0.393, 23.713], [10.482, 9.03, 19.733], [1.14, 4.749, 17.578], [7.415, 10.111, 13.441], [1.788, 3.795, 20.111], [7.463, 0.398, 22.19], [7.345, 7.334, 20.108], [8.574, 5.648, 21.904], [6.088, 7.392, 23.652], [9.158, 0.513, 17.723], [7.46, 3.898, 22.185], [0.149, 0.941, 14.335], [4.795, 2.145, 23.289], [7.846, 3.974, 16.013], [6.049, 2.152, 21.706], [10.409, 10.435, 16.246], [0.839, 7.398, 23.666], [6.05, 9.141, 21.7], [2.211, 3.895, 22.184], [2.212, 0.394, 22.186], [10.02, 0.527, 19.769], [2.157, 0.297, 14.883], [0.977, 1.716, 12.657], [4.49, 10.051, 13.098], [6.745, 6.391, 12.185], [3.374, 6.206, 12.104], [6.036, 6.036, 15.756], [1.676, 9.297, 16.196], [3.188, 2.032, 18.964], [8.72, 9.263, 18.641], [9.763, 3.853, 13.316], [3.31, 2.205, 11.948], [5.049, 5.916, 13.104], [9.843, 3.732, 16.895], [8.578, 0.019, 11.143], [5.838, 4.026, 16.218], [8.513, 2.406, 18.476], [4.053, 0.881, 14.142], [0.432, 2.18, 17.921], [7.89, 5.369, 13.45], [6.469, 8.463, 17.463]]}, "structure_after_r2SCAN": {"cell_angstrom": [10.5, 10.5, 29.0], "elements": "Si O O O O O O Si O Si O O Si O Si Si O O O O O O O Si O Si Si Si O Si O O Si O Si O O O Si Si O O O O O O Si Si O O O O O O Si Si O O O O O Si Si O O O O Si O Si O Si Hf O O Hf O O Hf Hf Hf O O Hf O O Hf O O O O O O Hf Hf O O Hf O O O O O O O O Hf O O Hf O O Hf Hf O O Hf O O O O O O Hf O Hf O O O Hf O O O Hf Hf Hf Hf O O O O O Hf Hf O O O O Zr Zr O Zr Na O Na O O Zr O Zr O Zr O O O", "tags": "111010101010111010011001010101100011111010010110000111001101001101000001211112221112221121212212111211121112221221221211222121111212212121212222111111111111111111111", "positions_angstrom": [[8.127, 0.688, 12.537], [4.183, 9.167, 9.88], [8.314, 8.002, 11.987], [4.388, 4.452, 6.166], [2.734, 5.62, 15.688], [7.135, 4.186, 6.099], [1.946, 5.631, 13.24], [8.097, 5.47, 6.475], [7.132, 1.899, 12.144], [2.338, 1.19, 5.911], [6.275, 1.212, 9.893], [5.652, 2.505, 7.544], [5.414, 8.135, 9.691], [7.536, 5.771, 10.456], [1.923, 1.458, 11.343], [0.326, 8.301, 8.536], [6.897, 8.802, 9.938], [5.387, 7.601, 8.144], [7.51, 8.94, 7.078], [5.5, 3.49, 11.036], [10.499, 5.213, 15.038], [2.685, 3.723, 7.879], [7.8, 0.941, 7.668], [1.43, 5.969, 14.711], [9.202, 10.196, 5.522], [6.736, 2.5, 10.731], [0.176, 9.542, 5.854], [8.611, 8.765, 13.497], [9.549, 5.746, 5.774], [3.946, 3.158, 10.743], [2.647, 7.88, 11.643], [5.148, 8.707, 5.882], [6.307, 1.23, 8.316], [0.181, 9.492, 7.468], [2.698, 8.996, 10.503], [4.019, 3.516, 16.477], [9.541, 8.398, 9.571], [5.207, 6.982, 10.814], [7.422, 4.831, 9.18], [5.132, 10.328, 6.139], [9.155, 1.46, 13.456], [1.743, 5.409, 5.939], [5.978, 4.854, 8.38], [1.247, 7.552, 15.037], [0.517, 6.892, 7.746], [3.721, 2.218, 9.429], [2.937, 4.602, 16.92], [0.481, 6.482, 6.172], [0.49, 7.967, 5.386], [2.345, 2.781, 5.453], [3.814, 0.568, 5.593], [5.063, -0.114, 15.795], [1.692, 8.522, 9.327], [2.16, 10.417, 11.032], [2.765, 4.144, 6.308], [6.256, 7.944, 6.814], [7.756, 3.329, 9.781], [10.062, 9.41, 13.553], [8.501, 5.274, 8.05], [3.178, 4.558, 10.78], [6.557, 0.323, 5.476], [7.849, 10.387, 6.407], [6.306, 0.837, 16.128], [8.227, 7.624, 14.545], [1.267, 0.123, 5.281], [1.322, 2.199, 9.963], [5.297, 0.058, 7.764], [2.272, 2.344, 8.624], [1.971, 1.234, 7.494], [5.749, 4.013, 6.99], [7.004, 6.656, 6.195], [8.376, 8.931, 10.564], [10.318, 1.774, 23.138], [10.668, 2.412, 15.313], [3.692, 8.172, 17.005], [8.636, 5.472, 19.095], [6.3, 5.099, 18.012], [3.92, 3.522, 23.565], [2.477, 7.021, 22.043], [5.068, 5.27, 23.131], [8.408, 5.749, 15.21], [5.114, 9.864, 18.971], [10.306, 6.64, 19.48], [10.316, 5.273, 23.146], [6.318, 5.272, 21.546], [6.36, 0.02, 23.512], [6.812, 1.974, 19.329], [10.139, 4.085, 19.298], [9.168, 7.024, 23.573], [6.032, 1.984, 14.918], [9.171, 0.03, 23.573], [7.476, 0.136, 19.904], [9.169, 3.521, 23.568], [5.066, 8.768, 23.136], [6.808, 8.768, 19.201], [1.067, 8.766, 21.561], [7.765, 0.228, 16.436], [5.264, 5.007, 19.664], [9.058, 5.52, 17.218], [1.111, 3.524, 23.511], [1.494, 8.823, 18.064], [2.341, 7.104, 19.966], [7.564, 3.778, 19.952], [3.595, 8.77, 21.749], [5.07, 7.222, 19.195], [2.52, -0.224, 19.966], [5.322, 6.892, 17.078], [8.847, 1.774, 21.749], [1.111, 0.023, 23.511], [7.733, 7.023, 22.039], [3.508, 5.316, 18.31], [3.919, 7.021, 23.564], [10.318, 8.772, 23.148], [1.419, 5.286, 19.384], [8.846, 8.775, 21.762], [3.592, 5.271, 21.748], [3.487, 8.728, 19.072], [1.074, 1.772, 21.556], [5.046, 3.105, 19.599], [6.11, 1.915, 17.418], [1.066, 5.276, 21.559], [3.598, 1.77, 21.754], [6.36, 3.528, 23.511], [10.719, 2.133, 19.648], [3.92, 0.019, 23.567], [10.758, 8.681, 19.585], [1.392, 4.404, 17.43], [7.499, 9.971, 13.433], [2.05, 3.431, 19.968], [7.734, 0.024, 22.045], [7.597, 6.967, 19.968], [8.845, 5.274, 21.758], [6.359, 7.018, 23.507], [9.411, 0.169, 17.606], [7.731, 3.524, 22.039], [0.329, 0.69, 14.251], [5.066, 1.771, 23.144], [8.107, 3.685, 15.865], [6.32, 1.778, 21.561], [10.68, 10.144, 16.134], [1.11, 7.023, 23.521], [6.321, 8.767, 21.554], [2.482, 3.521, 22.038], [2.483, 0.02, 22.04], [10.266, 0.164, 19.633], [2.368, 0.02, 14.702], [1.023, 1.676, 12.619], [4.694, 9.864, 12.903], [6.832, 6.279, 12.216], [3.487, 6.13, 11.986], [6.275, 5.702, 15.614], [1.951, 9.021, 16.054], [3.459, 1.672, 18.878], [8.995, 8.889, 18.486], [10.003, 3.606, 13.18], [3.376, 2.122, 11.908], [5.116, 5.824, 13.074], [10.062, 3.435, 16.794], [8.641, -0.06, 11.14], [6.109, 3.699, 16.101], [8.747, 2.053, 18.343], [4.264, 0.641, 14.02], [0.664, 1.829, 17.808], [8.032, 5.153, 13.337], [6.717, 8.095, 17.307]]}, "run_times": ["melt and quench of 2 cells with the learned potential PET-MAD, 64 runs (165 atoms): 2,110 to 6,546 s each on 4 vCPUs (AMD EPYC, Intel Xeon).", "r²SCAN relaxation, 128 runs (165 atoms): 109 to 1,124 s each on 16 vCPUs (AMD EPYC, Intel Xeon).", "HSE06 single point, 4 runs (165 atoms): 453 to 757 s each on 16 vCPUs (AMD EPYC)."]}